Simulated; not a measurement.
{"formula": "VCl3", "space_group": "P-1", "property": "relaxed structure and ground state", "method": {"name": "B3LYP", "program": "dft", "in_general": "The crystal is relaxed with density functional theory in a plane-wave PAW code, using B3LYP, a hybrid functional that was fitted to molecules, with a fifth of exact exchange, with spin. DFT starts from a learned potential's guess (PET-MAD or PET-OMat) where that lies near the starting structure, and from the starting structure too where the guess goes far. A few collinear magnetic orders are tried wherever a moment survives, and the relaxation keeps the starting symmetry unless such an order lowers it. All this is at 0 K, for perfectly ordered crystals, without zero-point energy, spin–orbit coupling, a Hubbard U or long-range dispersion forces. Here r²SCAN relaxes each crystal first and searches its magnetic orders. B3LYP then relaxes it again on a coarser k-mesh, and its energy is corrected to the usual mesh by the change that r²SCAN shows between the two. In HSE06, where we tested it, that leaves an error of about 2 meV per atom in an insulator, and up to 20 in a metal. Where both functionals give a crystal no moments and a gap of over 0.15 eV, and r²SCAN shows that the coarser mesh displaces its structure, that is corrected in the same way."}, "caution": "Some of these results are doubtful; see the notes after them.", "values": {"volume_Å3_per_atom": 42.66, "density_g_per_cm3": 1.53, "band_gap_eV": 2.91, "least_direct_gap_eV": 2.93, "magnetic_order": "ferromagnetic", "net_spin_moment_μB_per_formula_unit": 2.0, "largest_atomic_spin_moment_μB": 1.76}, "structure": {"cell": {"a": 6.213, "b": 6.284, "c": 10.656, "alpha": 90.82, "beta": 106.27, "gamma": 119.63}, "sites": [["V", "2i", 0.1635, 0.3269, 0], ["Cl", "2i", 0.0529, 0.9539, 0.8656], ["Cl", "2i", 0.2095, 0.6713, 0.1388], ["Cl", "2i", 0.4143, 0.5763, 0.8613]], "relaxed_in": "B3LYP", "starting_structure": "a measured one from the Crystallography Open Database", "before_relaxation": {"space_group": "R-3", "cell": {"a": 6.012, "c": 17.34}, "sites": [["V", "6c", 0, 0, 0.1667], ["Cl", "18f", 0, 0.3333, 0.422]]}}, "measured": ["The calculation began from the structure of COD 1536707 (Klemm and Krose, Zeitschrift für anorganische und allgemeine Chemie 253, 218, 1947)."], "notes_on_the_results": {"notes": ["Relaxed VCl₃: space group P-1, 8 atoms in the primitive cell, 42.66 Å³ per atom, 1.53 g/cm³", "The crystal began in space group R-3 with 8 atoms in the primitive cell, and lost some of that symmetry.", "Neighbours: V has 6 Cl (2 at 2.38, 2 at 2.40 and 2 at 2.45 Å) [VCl₆ octahedron, angles 82 to 97°]. Cl1 has 2 V at 2.40 Å (96° apart). Cl2 has 2 V at 2.38 and 2.45 Å (98° apart). Cl3 has 2 V at 2.38 and 2.45 Å (98° apart). The shortest V–V distance is 3.57 Å.", "The strongest bonds, judged by their lengths, form layers, and the shortest contact between those is Cl–Cl at 7.52 Å.", "DFT ends in this structure both from the starting structure and from a learned potential's guess. Those two relaxations were in r²SCAN, from whose result B3LYP went on.", "Formation energy: −1.703 eV per atom, from bcc V (space group Im-3m) and Cl₂ molecules.", "Magnetism: ferromagnetic, with a net moment of 2.00 μB per formula unit (μ₀M = 0.137 T). The moments within atomic spheres, whose radii are about 0.4 of each atom's shortest bond and so grow with it, are V 1.76 μB. r²SCAN searched the magnetic orders from 11 collinear starts, and its best with opposed spins was then relaxed in B3LYP too. In B3LYP that lies 2.6 meV per V above parallel spins. r²SCAN favours opposed spins, so an order that wasn't run in B3LYP may lie lower than either. So that difference isn't given as the energy between orders. In r²SCAN itself, the best order with opposed spins lies 1.6 meV per V below parallel spins.", "r²SCAN had relaxed the crystal to 24.48 Å³ per atom.", "Band gap (B3LYP): 2.91 eV, indirect, from a point near k = (0, 0.33, 0) to the zone-boundary point k = (0, 0.5, −0.5). Both edges belong to the majority spin. The least direct gap within one spin is 2.93 eV, at the zone-boundary point k = (0, 0.5, −0.5). On this structure r²SCAN's gap is 0.65 eV, from the zone-boundary point k = (0.5, 0, 0) to the zone-boundary point k = (0, 0.5, −0.5), and its least direct gap within one spin is 0.66 eV. Here k is in the reciprocal axes of the conventional cell."], "on_the_method": {"caveats": ["Its layers, chains or molecules are all but unbound in this functional, so its volume probably depends on where the relaxation stopped."]}}, "run_times": {"this_calculation": ["r²SCAN single point, 5 runs (spin-polarised): from 13 s (8 atoms, 4×4×4 k-mesh) to 35 s (16 atoms, 50 k-points, light settings) on 4 vCPUs (Intel Xeon), summing to 1.9 min.", "r²SCAN relaxation, 21 runs (spin-polarised): from 5 s (8 atoms, 200 k-points, 2 steps) to 2.7 min (32 atoms, 30 k-points, 14 steps) on 16 vCPUs, summing to 14 min.", "r²SCAN single point, 13 runs: from 4 s (8 atoms, 100 k-points, light settings) to 32 s (16 atoms, 12 k-points, spin-polarised) on 4 vCPUs, summing to 2.6 min.", "r²SCAN single point, 22 runs (spin-polarised): from 5 s (16 atoms, 32 k-points, light settings) to 38 s (16 atoms, 72 k-points) on 16 vCPUs, summing to 4.7 min.", "B3LYP single point, 2 runs (16 atoms, 32 k-points, spin-polarised): 67 s to 2.0 min each on 32 vCPUs (Intel Xeon).", "B3LYP single point (8 atoms, 24 k-points, spin-polarised): 68 s on 16 vCPUs (Intel Xeon).", "PBEsol+U single point, 4 runs (16 atoms, 8 k-points, spin-polarised): 8 to 14 s each on 4 vCPUs (Intel Xeon), summing to 46 s.", "PBEsol+U search for the lowest filling of the orbitals, 2 runs (16 atoms, 8 k-points, spin-polarised, light settings): 58 to 91 s each on 4 vCPUs (Intel Xeon).", "B3LYP single point, 2 runs (16 atoms, 32 k-points, spin-polarised): 4.8 to 8.2 min each on 32 vCPUs.", "B3LYP relaxation, 2 runs (16 atoms, 32 k-points, spin-polarised): 13 min (20 steps) and 24 min (22 steps) on 32 vCPUs (Intel Xeon).", "B3LYP relaxation, 2 runs (16 atoms, 12 k-points, spin-polarised, 2 steps): 53 s to 2.8 min each on 16 vCPUs.", "r²SCAN single point with band energies, 2 runs (8 atoms, 108 k-points, spin-polarised): 19 s (bands at 67 k-points) and 26 s (bands at 227 k-points) on 16 vCPUs (Intel Xeon).", "B3LYP single point with band energies (8 atoms, 24 k-points, bands at 3 k-points, spin-polarised): 90 s on 16 vCPUs (Intel Xeon).", "Together these used 36 vCPU-hours."]}}